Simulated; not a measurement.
{"formula": "Ba2ZnBi2", "space_group": "Ibam", "property": "point defect", "of": {"defect": "Zn on Bi's site"}, "method": {"name": "DD-RSH-CAM supercell at one k-point, with the atoms held where r²SCAN+rVV10 left them after a search in PBEsol, and corrected for its size", "program": "VASP 6.6.1, with our DFT code for the band gap and the permittivities, and pydefect 0.10.1 for the correction"}, "notes": ["Charges from +3 to −3 were calculated, in a supercell of 50 atoms whose images lie 13.4 Å apart. There, at one mean-value k-point, away from Γ, VASP relaxed 23 defect structures with PBEsol, and then, with r²SCAN+rVV10, the best at each charge that the defect held. A relaxation stops, often at its first step in the second functional, once it is predicted to gain under 4 meV more in the first or 8 meV in the second, and that gain is counted. One that runs out of steps may have up to 50 meV left. The size correction (after Kumagai and Oba) uses a static permittivity of 17 to 26 by axis.", "Only the nearest neighbours are listed, so longer bonds may be left out.", "The remaining notes are on the crystal's structure and ground state.", "Without spin–orbit coupling, the gap in r²SCAN+rVV10 of a compound of Pb, Bi or Po can be far wider than the real one, as it is in PbTe and Bi₂Te₃.", "With spin–orbit coupling a gap in r²SCAN+rVV10 is usually too narrow, so it needn't be nearer the real one than the gap without."], "caution": "Some of these results are doubtful; see the notes after them.", "values": {"host_band_gap_eV": 0.58, "stable_charges": [1, 0, -1], "transition_levels": [{"charges": "+1/0", "above_valence_band_eV": 0.38, "below_conduction_band_eV": 0.2}, {"charges": "0/-1", "above_valence_band_eV": 0.49, "below_conduction_band_eV": 0.08}]}, "structure": {"cell": {"a": 7.299, "b": 14.372, "c": 7.096}, "sites": [["Ba", "8j", 0.207, 0.3647, 0], ["Zn", "4a", 0, 0, 0.25], ["Bi", "8j", 0.2088, 0.1129, 0]], "relaxed_in": "r²SCAN+rVV10", "starting_structure": "a measured one from the Crystallography Open Database"}, "ground_state": {"method": "r²SCAN+rVV10", "program": "our DFT code", "energy_above_hull_meV_per_atom": 0, "magnetic_order": "none"}, "notes_on_the_results": {"notes": ["VASP then ran DD-RSH-CAM on six of the defect's structures and on the perfect cell, with the atoms held. Those are the states that were stable in r²SCAN or might become so, and the hybrid hasn't tested any other charge. The valence-band top is the perfect cell's highest level, moved by r²SCAN's step from its k-point to the true top, and the gap of 0.6 eV is DD-RSH-CAM's by our DFT code. Spin–orbit coupling is left out, and may narrow that gap by up to about 1 eV. DD-RSH-CAM's share of exact exchange falls from 100% at short range to 8% at long range, which is the inverse of the crystal's electronic permittivity, and is half way between at 0.4 Å.", "As the Fermi level rises through the gap, the defect's charge goes from +1 to 0, then −1. (+1/0) lies 0.38 eV above the valence-band top and 0.20 eV below the conduction-band bottom. (0/−1) lies 0.49 eV above the valence-band top and 0.08 eV below the conduction-band bottom.", "Counting from the valence-band top, the study from r²SCAN+rVV10's energies, in HSE06's gap of 0.6 eV, has (+1/0) at 0.26 eV; (0/−1) at 0.40 eV. That puts (+1/0) 0.29 eV and (0/−1) 0.15 eV below HSE06's conduction-band bottom.", "At a charge of −1, it has 2 Zn at 2.60 Å and 6 Ba at 3.49 to 3.71 Å, where Bi had 2 Zn at 2.85 Å and 6 Ba at 3.62 to 3.68 Å. At a charge of 0, with one unpaired electron and 68% of the atoms' spin on four Bi and three Zn, it has 2 Zn at 2.62 Å and 6 Ba at 3.58 to 3.69 Å, where Bi had 2 Zn at 2.85 Å and 6 Ba at 3.62 to 3.68 Å. At a charge of +1, it has 2 Zn at 2.66 Å and 6 Ba at 3.60 to 3.80 Å, where Bi had 2 Zn at 2.85 Å and 6 Ba at 3.62 to 3.68 Å.", "Not every starting structure settled in the search for a distortion that traps a hole at a charge of −1, so a lower state at a charge of 0 may have been missed.", "In r²SCAN another spin lay about as low at a charge of +1. The hybrid wasn't run with that spin, so such a charge may be more stable than it seems here.", "The charge 0 is stable by only 0.05 eV, which is within this method's error, so it may not be stable at all. The level (0/−1) lies so near the conduction-band bottom that the charge −1 may not be stable.", "The remaining notes are on the crystal's structure and ground state.", "Spin–orbit coupling takes the ground state's density of states at the Fermi level from 0.00 to 0.07 per eV per atom."], "on_the_method": {"known_error": "This sort of defect wasn't checked systematically, but donors' levels deeper than 0.1 eV were 0.4 eV from measured ones on average, and anion vacancies' 0.2 eV."}}, "run_times": {"this_property": ["Our DFT code, r²SCAN DFPT permittivity and Born charges with their ground state (10 atoms, 120 k-points, 8×8×8 k-mesh for the density and further k-points of its own for the field's response): 2.9 min on 16 vCPUs (AMD EPYC).", "Our DFT code, RPA@r²SCAN dielectric matrix at one q-point with its ground state (10 atoms, 4 k-points, 1,553 empty bands, 150 eV screening cutoff): 1.9 min on 16 vCPUs (Intel Xeon).", "Our DFT code, DD-RSH-CAM single point (10 atoms, 48 k-points): 3.1 min on 16 vCPUs (Intel Xeon).", "Our DFT code, DD-RSH-CAM's screened stand-in single point with band energies (10 atoms, 48 k-points, bands at 2 k-points): 3.8 min on 16 vCPUs (Intel Xeon).", "Our DFT code, r²SCAN single point, 2 runs (10 atoms): 9 s (32 k-points) and 12 s (120 k-points) on 4 vCPUs (AMD EPYC).", "Our DFT code, r²SCAN single point with band energies (10 atoms, 72 k-points, bands at 80 k-points): 10 s on 16 vCPUs (AMD EPYC).", "Our DFT code, r²SCAN single point with band energies (10 atoms, 72 k-points, bands at 22 k-points): 17 s on 4 vCPUs (AMD EPYC).", "Our DFT code, HSE06 single point with band energies (10 atoms, 48 k-points, bands at 2 k-points): 96 s on 16 vCPUs (Intel Xeon).", "Our DFT code, r²SCAN single point with band energies (10 atoms, 48 k-points, bands at 4 k-points): 13 s on 4 vCPUs (Intel Xeon Platinum 8488C).", "Our DFT code, r²SCAN DFPT Γ-point phonons, permittivity and Born charges with their ground state (10 atoms, 120 k-points, 7×7×7 k-mesh for the density and further k-points of its own for the field's response): 11 s on one H100 GPU.", "pydefect, finite-size charge corrections, 32 runs: 2 to 4 s each on 4 vCPUs, summing to 84 s.", "Its runs, timed or not, include those on the perfect crystal, and the semilocal search for the defect's structures."]}}